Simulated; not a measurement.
{"series": "an adatom's exchange into the top layer, as the crystal changes (dopant: Zn; its sublattice: cation sites; face: (11-20); cover: none)", "what_changes": "the crystal", "about": "These values are gathered from the members' own records, and the series may have further members that aren't given here. A pair of members is compared in the methods that have both. The methods disagree on it if two put it in opposite orders, each by more than any stated margin, and it's otherwise too close to tell if one is within that margin. Signs are counted likewise. A percentage is null where the mean size is within the margin. Agreement between methods doesn't show that they're right.", "quantities": [{"quantity": "the barrier from the lowest earlier minimum on the surface to the saddle, in eV", "methods_and_checks": ["Plane-wave PAW DFT on slabs in the DFT code, with no zero-point terms. A learned potential proposed the structures, r²SCAN+rVV10 converged them, and any other method is a single point on those. This sort of step hasn't been checked against measurements. Where 17 of our saddles' energies from the gas were set against experiments, mostly for small molecules on silicon and metals, r²SCAN+rVV10 was off by 0.38 eV on average (70% of their mean size), and too low in 16. On the same structures the error was 0.30 eV (55%) in rev-vdW-DF2, 0.28 eV (51%) in RPBE. RPBE has no dispersion term, so can put a state that dispersion binds, as it does a large adsorbed molecule, far too high. The methods' agreement is therefore also counted without it."], "members": [{"member": "AlN", "r²SCAN+rVV10": 2.72, "HSE06-D3(BJ)": 2.79, "rev-vdW-DF2": 2.69, "RPBE": 2.69, "ωB97M-V": 2.83}, {"member": "GaN", "r²SCAN+rVV10": 1.84, "HSE06-D3(BJ)": 1.96, "rev-vdW-DF2": 1.77, "RPBE": 1.71, "ωB97M-V": 1.9}, {"member": "InN", "r²SCAN+rVV10": 1.21, "HSE06-D3(BJ)": 1.34, "rev-vdW-DF2": 1.2, "RPBE": 1.22}], "agreement": {"margin": 0.03, "all methods but RPBE": {"on_each_member's_sign": {"agree": 3, "disagree": 0}, "on_each_pair's_order": {"agree": 3, "disagree": 0}}, "all methods": {"on_each_member's_sign": {"agree": 3, "disagree": 0}, "on_each_pair's_order": {"agree": 3, "disagree": 0}}, "HSE06-D3(BJ) against r²SCAN+rVV10": {"on_each_member's_sign": {"agree": 3, "disagree": 0}, "on_each_pair's_order": {"agree": 3, "disagree": 0}, "mean_difference": 0.107, "mean_absolute_difference_as_percent_of_the_mean_size": 5.5, "mean_absolute_difference_in_changes_between_members_as_percent_of_their_mean_size": 4.0}, "rev-vdW-DF2 against r²SCAN+rVV10": {"on_each_member's_sign": {"agree": 3, "disagree": 0}, "on_each_pair's_order": {"agree": 3, "disagree": 0}, "mean_difference": -0.0367, "mean_absolute_difference_as_percent_of_the_mean_size": 1.9, "mean_absolute_difference_in_changes_between_members_as_percent_of_their_mean_size": 4.0}, "ωB97M-V against r²SCAN+rVV10": {"on_each_member's_sign": {"agree": 2, "disagree": 0}, "on_each_pair's_order": {"agree": 1, "disagree": 0}, "mean_difference": 0.085, "mean_absolute_difference_as_percent_of_the_mean_size": 3.7, "mean_absolute_difference_in_changes_between_members_as_percent_of_their_mean_size": 5.7}, "RPBE against r²SCAN+rVV10": {"on_each_member's_sign": {"agree": 3, "disagree": 0}, "on_each_pair's_order": {"agree": 3, "disagree": 0}, "mean_difference": -0.05, "mean_absolute_difference_as_percent_of_the_mean_size": 2.9, "mean_absolute_difference_in_changes_between_members_as_percent_of_their_mean_size": 9.3}}}, {"quantity": "the largest rise on the whole way from the reactants to the products, any desorption included, in eV", "methods_and_checks": ["Plane-wave PAW DFT on slabs in the DFT code, with no zero-point terms. A learned potential proposed the structures, r²SCAN+rVV10 converged them, and any other method is a single point on those. This sort of step hasn't been checked against measurements. Where 17 of our saddles' energies from the gas were set against experiments, mostly for small molecules on silicon and metals, r²SCAN+rVV10 was off by 0.38 eV on average (70% of their mean size), and too low in 16. On the same structures the error was 0.30 eV (55%) in rev-vdW-DF2, 0.28 eV (51%) in RPBE. RPBE has no dispersion term, so can put a state that dispersion binds, as it does a large adsorbed molecule, far too high. The methods' agreement is therefore also counted without it."], "members": [{"member": "AlN", "r²SCAN+rVV10": 2.72, "HSE06-D3(BJ)": 2.79, "rev-vdW-DF2": 2.69, "RPBE": 2.69, "ωB97M-V": 2.83}, {"member": "GaN", "r²SCAN+rVV10": 1.84, "HSE06-D3(BJ)": 1.96, "rev-vdW-DF2": 1.77, "RPBE": 1.71, "ωB97M-V": 1.9}, {"member": "InN", "r²SCAN+rVV10": 1.21, "HSE06-D3(BJ)": 1.34, "rev-vdW-DF2": 1.2, "RPBE": 1.22}], "agreement": {"margin": 0.03, "all methods but RPBE": {"on_each_member's_sign": {"agree": 3, "disagree": 0}, "on_each_pair's_order": {"agree": 3, "disagree": 0}}, "all methods": {"on_each_member's_sign": {"agree": 3, "disagree": 0}, "on_each_pair's_order": {"agree": 3, "disagree": 0}}, "HSE06-D3(BJ) against r²SCAN+rVV10": {"on_each_member's_sign": {"agree": 3, "disagree": 0}, "on_each_pair's_order": {"agree": 3, "disagree": 0}, "mean_difference": 0.107, "mean_absolute_difference_as_percent_of_the_mean_size": 5.5, "mean_absolute_difference_in_changes_between_members_as_percent_of_their_mean_size": 4.0}, "rev-vdW-DF2 against r²SCAN+rVV10": {"on_each_member's_sign": {"agree": 3, "disagree": 0}, "on_each_pair's_order": {"agree": 3, "disagree": 0}, "mean_difference": -0.0367, "mean_absolute_difference_as_percent_of_the_mean_size": 1.9, "mean_absolute_difference_in_changes_between_members_as_percent_of_their_mean_size": 4.0}, "ωB97M-V against r²SCAN+rVV10": {"on_each_member's_sign": {"agree": 2, "disagree": 0}, "on_each_pair's_order": {"agree": 1, "disagree": 0}, "mean_difference": 0.085, "mean_absolute_difference_as_percent_of_the_mean_size": 3.7, "mean_absolute_difference_in_changes_between_members_as_percent_of_their_mean_size": 5.7}, "RPBE against r²SCAN+rVV10": {"on_each_member's_sign": {"agree": 3, "disagree": 0}, "on_each_pair's_order": {"agree": 3, "disagree": 0}, "mean_difference": -0.05, "mean_absolute_difference_as_percent_of_the_mean_size": 2.9, "mean_absolute_difference_in_changes_between_members_as_percent_of_their_mean_size": 9.3}}}, {"quantity": "the reaction energy, in eV", "methods_and_checks": ["Plane-wave PAW DFT on slabs in the DFT code, with no zero-point terms. A learned potential proposed the structures, r²SCAN+rVV10 converged them, and any other method is a single point on those. This sort of step hasn't been checked against measurements. Where 17 of our saddles' energies from the gas were set against experiments, mostly for small molecules on silicon and metals, r²SCAN+rVV10 was off by 0.38 eV on average (70% of their mean size), and too low in 16. On the same structures the error was 0.30 eV (55%) in rev-vdW-DF2, 0.28 eV (51%) in RPBE. RPBE has no dispersion term, so can put a state that dispersion binds, as it does a large adsorbed molecule, far too high. The methods' agreement is therefore also counted without it."], "members": [{"member": "AlN", "r²SCAN+rVV10": 1.93, "HSE06-D3(BJ)": 1.95, "rev-vdW-DF2": 1.9, "RPBE": 1.96, "ωB97M-V": 1.88}, {"member": "GaN", "note": "In ωB97M-V another of its products lies lower. ", "r²SCAN+rVV10": 0.3, "HSE06-D3(BJ)": 0.34, "rev-vdW-DF2": 0.25, "RPBE": 0.28, "ωB97M-V": 0.24}, {"member": "InN", "r²SCAN+rVV10": -0.43, "HSE06-D3(BJ)": -0.41, "rev-vdW-DF2": -0.46, "RPBE": -0.45}], "agreement": {"margin": 0.03, "all methods but RPBE": {"on_each_member's_sign": {"agree": 3, "disagree": 0}, "on_each_pair's_order": {"agree": 3, "disagree": 0}}, "all methods": {"on_each_member's_sign": {"agree": 3, "disagree": 0}, "on_each_pair's_order": {"agree": 3, "disagree": 0}}, "HSE06-D3(BJ) against r²SCAN+rVV10": {"on_each_member's_sign": {"agree": 3, "disagree": 0}, "on_each_pair's_order": {"agree": 3, "disagree": 0}, "mean_difference": 0.0267, "mean_absolute_difference_as_percent_of_the_mean_size": 3.0, "mean_absolute_difference_in_changes_between_members_as_percent_of_their_mean_size": 0.8}, "rev-vdW-DF2 against r²SCAN+rVV10": {"on_each_member's_sign": {"agree": 3, "disagree": 0}, "on_each_pair's_order": {"agree": 3, "disagree": 0}, "mean_difference": -0.0367, "mean_absolute_difference_as_percent_of_the_mean_size": 4.1, "mean_absolute_difference_in_changes_between_members_as_percent_of_their_mean_size": 0.8}, "ωB97M-V against r²SCAN+rVV10": {"on_each_member's_sign": {"agree": 2, "disagree": 0}, "on_each_pair's_order": {"agree": 1, "disagree": 0}, "mean_difference": -0.055, "mean_absolute_difference_as_percent_of_the_mean_size": 4.9, "mean_absolute_difference_in_changes_between_members_as_percent_of_their_mean_size": 0.6}, "RPBE against r²SCAN+rVV10": {"on_each_member's_sign": {"agree": 3, "disagree": 0}, "on_each_pair's_order": {"agree": 3, "disagree": 0}, "mean_difference": -0.00333, "mean_absolute_difference_as_percent_of_the_mean_size": 2.6, "mean_absolute_difference_in_changes_between_members_as_percent_of_their_mean_size": 2.1}}}]}